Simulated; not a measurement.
{"material": "amorphous Ti₆₁Pb₃₉ oxide", "nominal_atomic_percent": {"O": 61.69, "Pb": 14.94, "Ti": 23.37}, "how_its_cells_were_made": "The learned potential PET-MAD-S 1.6 cooled 6 melts of about 100 atoms (starting temperature 3100 to 3900 K) at 69 to 85 K/ps, with its pressure corrected to DFT's, to 45% of their starting temperature, and then to 300 K in a few ps. VASP, in r²SCAN+rVV10 without spin, then relaxed each glass's atoms and volume at 0 K. Springs kept the hot anions from pairing. So fast a quench leaves more disorder than a real glass has, and the composition may really crystallise or unmix.", "cell": "Number 6 of 6. One cell's values scatter about the glass's.", "atoms_in_the_cell": {"O": 63, "Pb": 15, "Ti": 24}, "structure": {"method": "A learned potential's quench, last relaxed in r²SCAN+rVV10 by our DFT code.", "cubic_cell_side_angstrom": 11.234, "positions_angstrom": {"O": [[2.87, 10.5, 2.85], [7.77, 2.37, 8.4], [3.16, 5.81, 5.37], [0.63, 6.03, 8.42], [5.76, 1.55, 3.64], [2.3, 5.54, 0.78], [8.51, 4.53, 0.6], [10.19, 8.18, 8.74], [9.08, 2.05, 10.78], [3.87, 3.46, 1.92], [6.88, 6.93, 0.33], [10.99, 4.45, 2.5], [0.06, 1.03, 3.26], [3.41, 5.94, 7.83], [7.1, 4.03, 4.09], [4.36, 3.39, 4.95], [4.25, 7.23, 1.04], [7.42, 1.03, 6.05], [8.91, 8.47, 5.27], [5.77, 10.02, 2.91], [9.53, 4.37, 9.24], [4.25, 2.23, 9.97], [6.61, 7.35, 4.23], [10.16, 2.84, 5.12], [4.96, 5.55, 3.11], [2.07, 8.23, 2.01], [4.48, 9.62, 0.7], [8.09, 10.84, 3.87], [1.89, 7.95, 7.47], [5.99, 0.54, 8.54], [2.22, 0.79, 8.56], [4.74, 7.86, 6.55], [9.67, 0.8, 8.11], [6.86, 9.57, 0.07], [2.68, 7.88, 9.93], [7.43, 0.77, 1.24], [5.27, 7.92, 9.37], [6.38, 3.32, 1.72], [5.27, 3.52, 7.72], [0.22, 2.17, 10.06], [4.81, 0.97, 0.94], [5.66, 5.51, 6.01], [3.6, 9.79, 7.67], [2.44, 3.55, 6.88], [4.93, 4.76, 11.13], [10.04, 10.47, 10.37], [4.01, 8.36, 4.2], [1.14, 1.18, 6.18], [0.38, 5.05, 6.08], [10.95, 3.19, 7.64], [6.59, 2.84, 10.62], [8.53, 8.43, 2.47], [9.23, 2.37, 2.31], [4.65, 0.15, 5.51], [9.12, 5.82, 6.78], [0.43, 7.37, 10.97], [11.19, 10.17, 6.93], [0.93, 7.27, 5.07], [0.96, 9.82, 9.08], [8.27, 10.0, 7.98], [2.38, 10.12, 5.55], [6.35, 9.64, 5.51], [1.33, 3.22, 4.25]], "Pb": [[7.17, 5.17, 10.05], [10.06, 0.44, 5.47], [4.03, 10.98, 9.63], [2.99, 1.24, 4.19], [0.83, 0.13, 10.83], [7.4, 8.07, 7.06], [8.88, 8.44, 0.16], [7.52, 3.95, 6.28], [0.99, 9.31, 3.97], [2.2, 3.13, 9.15], [10.83, 4.67, 0.25], [7.52, 5.83, 2.47], [1.79, 5.28, 3.42], [9.45, 0.04, 2.03], [10.0, 6.49, 4.77]], "Ti": [[7.73, 0.56, 7.77], [4.14, 4.4, 6.45], [3.82, 9.13, 2.43], [4.98, 6.7, 4.74], [4.95, 2.73, 0.52], [5.57, 8.16, 11.14], [1.69, 10.72, 7.29], [1.74, 6.32, 6.56], [6.02, 10.84, 1.28], [8.04, 2.65, 0.91], [10.78, 2.78, 3.41], [9.82, 2.41, 9.16], [5.88, 2.35, 8.97], [4.23, 9.59, 5.84], [0.76, 7.86, 9.14], [0.83, 2.99, 6.06], [2.17, 7.34, 0.41], [4.11, 5.33, 1.32], [6.39, 0.2, 4.7], [7.7, 8.95, 3.99], [10.13, 10.04, 8.57], [10.47, 5.03, 7.76], [5.56, 3.38, 3.47], [3.76, 7.69, 8.2]]}}, "density": {"method": "The volume that VASP's r²SCAN+rVV10 gave after the learned potential's quench.", "known_error": "It was 4% from the measured density (root mean square) in 45 oxide glasses and dense films.", "g_per_cm3": 6.17}, "thermal_conductivity": {"method": "Calculated by the harmonic theory of Allen and Feldman, in r²SCAN+rVV10 without spin, by our plane-wave PAW DFT code. That relaxed the cell's atoms again at its volume, to 0.003 eV/Å, and found its force constants by perturbation theory, at 500 eV and Γ. They were interpolated to 4×4×4 wavevectors, with the long-ranged forces of the Born charges. A mode's diffusivity sums its couplings to the others by the heat flux, and we gave that sum's delta function a Gaussian's standard deviation of 1 meV, which is four spacings of the lower half of the modes. The modes have Bose–Einstein statistics, and the structure is frozen at every temperature. Anharmonicity, the long free paths of sound waves, any electrons' heat and a film's interfaces are left out.", "known_error": "It usually reads low, and it failed its check on films. For about 55 bulk oxide glasses at room temperature, it gave a median 0.8 of the measured value, and 0.65 to 1.1 for eight in ten. About a quarter of those were measured as diffusivities, which we multiplied by our own heat capacities. For 19 oxide and nitride films the median was 0.8 too, but that range was 0.5 to 1.6, and it predicted the changes between one laboratory's films no better than assuming none. In–Zn and In–Ga–Zn oxides read 0.45 to 0.75, and no oxide of Hf or Zr could be checked. Other temperatures are nearly unchecked, and the cold values can be much lower still, as Si₃N₄'s was at 100 K.", "at_300_k_w_per_m_k": 0.748, "along_x_y_and_z_at_300_k_w_per_m_k": [0.651, 0.801, 0.791], "by_temperature_w_per_m_k": {"100 K": 0.346, "150 K": 0.5, "200 K": 0.612, "250 K": 0.692, "300 K": 0.748, "400 K": 0.817, "500 K": 0.855, "600 K": 0.877}}, "dielectric_response": {"method": "Perturbation theory in r²SCAN+rVV10 by our DFT code, on a shifted 2×2×2 mesh, with the ions' part from the harmonic modes at Γ. One soft mode can dominate that part in a cell.", "known_error": "These weren't themselves checked against measurements. In 356 oxide cells both constants were a median 2% above those of a method in VASP, whose static constant erred by about 25% against measured oxides. That one was 1.6 to 1.8 times too high for five of nine films with much La or Zr, and only 0.4 to 0.6 of the four highest measured constants, those of Nb₂O₅, SrTa₂O₆, LaLuO₃ and a bismuth borate.", "electronic_dielectric_constant": 5.49, "static_dielectric_constant": 33.5, "mean_born_charges_e": {"O": -2.71, "Pb": 3.28, "Ti": 5.06}}, "run_times": ["r²SCAN+rVV10 relaxation, perturbation theory with a field and Allen–Feldman sums in our DFT code (102 atoms): 613 s on 16 vCPUs (AMD EPYC)."]}